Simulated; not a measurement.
{"material": "amorphous Si₆₁Ta₃₂Al₇ oxynitride with 32% N", "family": "silicate, aluminate and oxynitride glasses", "design": {"Al": 7, "Mg": 0, "Sr": 0, "La": 0, "Y": 0, "Sc": 0, "Ta": 32, "Ti": 0, "nitrogen": 32}, "nominal_atomic_percent": {"Si": 21.54, "Ta": 11.3, "Al": 2.47, "O": 43.99, "N": 20.7}, "method": "A learned potential (a NEP fitted to r²SCAN) cooled 16 melts of about 400 atoms from 3874 K at 7 K/ps in LAMMPS. Anions were kept from pairing in the melts, and any percentage of N in the name is of the anions. The densities and neighbours are the potential's, at 300 K, over the 16 that stayed amorphous. The mean coordination counts the anions around a cation, which lie within 2.4 Å of Al, 2.1 Å of Si and 2.6 Å of Ta, or 0.1 Å more for nitrogen. The neighbours are counted in the same way. The rest are means over small cells, which the potential quenched faster. r²SCAN in the DFT code relaxed the atoms without spin, in a cell whose volume the potential had set, and HSE06 was run on the result. A gap lies between a cell's highest filled and lowest empty levels at Γ, so tail and defect states count. The formation energy is from the elements' crystals and O₂ and N₂ molecules, with no correction. The quench is many orders of magnitude faster than any real melt's, and the glass has no hydrogen or pores, so a deposited film may be denser or lighter. This composition may crystallise, unmix or lose nitrogen when it is really melted.", "check_against_measurements": {"summary": "This method's density was compared with 56 measurements on bulk silicate, aluminate and oxynitride glasses, of which 23 were new after the potential's last refit. It was 4% low on average and 11% low at worst, in the only glass with Ta, and a change between two glasses was off by 3.7% (root mean square). Only one glass had Ti, and every one with nitrogen also had Mg, Sr, Sc, Y or La. The number density is the same quantity over the known mean mass, so it has the same errors. No deposited film was compared, and nor was any gap, formation energy or coordination number.", "properties": {"density": {"bar": "met", "least_change_taken_as_resolved": "8%"}, "number density": {"bar": "met", "least_change_taken_as_resolved": "8%"}}}, "density_g_per_cm3": {"mean": 4.4, "standard_error": 0.023}, "atoms_per_nm3": {"mean": 71.447, "standard_error": 0.341}, "mean_coordination": {"mean": 4.34, "standard_error": 0.007}, "formation_energy_ev_per_atom": {"mean": -2.23, "standard_error": 0.008}, "r2scan_gap_ev": {"mean": 2.438, "standard_error": 0.119}, "hse06_gap_ev": {"mean": 3.354, "standard_error": 0.121}, "each_glass_density_g_per_cm3": [4.377, 4.421, 4.301, 4.488, 4.43, 4.502, 4.371, 4.43, 4.34, 4.291, 4.54, 4.344, 4.449, 4.551, 4.247, 4.314], "neighbours": {"Al": {"O": {"number": 2.975, "distance_angstrom": 1.799}, "N": {"number": 1.189, "distance_angstrom": 1.902}}, "Si": {"O": {"number": 2.518, "distance_angstrom": 1.636}, "N": {"number": 1.484, "distance_angstrom": 1.728}}, "Ta": {"O": {"number": 2.809, "distance_angstrom": 1.985}, "N": {"number": 2.213, "distance_angstrom": 2.022}}}, "small_cells": {"asked": 6, "relaxed": 6, "with_hse06": 6, "whose_relaxation_ended_early": 0, "with_crystalline_order": 0}, "run_times": ["a learned potential's quench at 7 K/ps in LAMMPS, 4 melts to a run, 4 runs (399 to 402 atoms): 3,686 to 4,222 s each on 4 vCPUs (AMD EPYC).", "a learned potential's quench of 6 small cells in LAMMPS (82 atoms): 227 s on 4 vCPUs (AMD EPYC).", "r²SCAN relaxation, 6 runs (79 to 82 atoms): 29 to 209 s each on 16 vCPUs (AMD EPYC, Intel Xeon).", "r²SCAN single point, 6 runs (79 to 82 atoms): 7 to 35 s each on 16 vCPUs (AMD EPYC, Intel Xeon).", "HSE06 single point, 6 runs (79 to 82 atoms): 13 to 43 s each on 16 vCPUs (AMD EPYC, Intel Xeon)."]}